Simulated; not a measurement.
{"formula": "Sc0.75Mg0.25B2", "space_group": "P6/mmm", "property": "random alloy", "of": {"alloy": "Sc1-xMgxB2", "x": 0.25}, "method": {"name": "r²SCAN on a special quasirandom cell of 60 atoms, at 0 K and without the entropy of mixing", "program": "The DFT code, and icet 4.0 for the arrangement", "known_error": "We have no test on such alloys, and in our tests on eight alloys of two metals, the mixing energy missed the measured or fitted one by 17 meV per atom on average, and by 48 in Cu–Au."}, "notes": ["Neither end member was found to have moments, and the cell was calculated without spin.", "The distances are means over each shared site's 12 nearest atoms."], "structure": {"cell": {"a": 3.124, "c": 3.528}, "sites": [[{"Sc": 0.75, "Mg": 0.25}, "1a", 0, 0, 0], ["B", "2d", "1/3", "2/3", 0.5]], "relaxed_in": "r²SCAN", "starting_structure": "one between the relaxed ScB2 and MgB2, both begun in the structure of ScB2, which is a measured one from the Crystallography Open Database"}, "values": {"mixing_energy_meV_per_atom": 3.2, "interaction_parameter_eV_per_shared_site": 0.051, "formation_energy_eV_per_atom": -0.72, "density_g_per_cm3": 3.42, "volume_Å3_per_atom": 9.94, "volume_above_vegards_law_percent": 0.2, "mean_nearest_neighbour_distances_Å": {"Sc–B": 2.52, "Mg–B": 2.53}}, "ground_state": {"method": "r²SCAN", "program": "dft", "energy_above_hull_meV_per_atom": 5}, "notes_on_the_results": {"notes": ["The mixing energy takes the end members on the cell's own k-points, and would be 3.3 meV per atom with them on their usual meshes. In our tests on small cells of metals, the k-points left errors of up to 4 meV per atom in the mixing energy.", "The structure is the supercell's average, in ScB2's symmetry, and the atoms lie up to 0.06 Å from its sites. A learned potential took the relaxation's first steps, and DFT finished it.", "The formation energy is relative to hcp Mg, hcp Sc (ferromagnetic in r²SCAN, unlike the real metal; the moments lower that metal by about 40 meV per Sc atom) and α-rhombohedral B."]}, "run_times": {"this_property": ["r²SCAN single point, 4 runs (3 atoms): from 3 s (1,210 k-points, light settings) to 5 s (1,210 k-points, spin-polarised, light settings) on 4 vCPUs (AMD EPYC), summing to 18 s.", "r²SCAN relaxation, 2 runs (3 atoms): 6 s (1,584 k-points, 6 steps) and 13 s (8,379 k-points, 5 steps) on 4 vCPUs (AMD EPYC).", "r²SCAN single point with band energies (3 atoms, 1,617 k-points, bands at 500 k-points): 6 s on 4 vCPUs (AMD EPYC).", "The learned potential PET-MAD, first guess at the structure, which DFT may not use (3 atoms): 17 s on 4 vCPUs (AMD EPYC).", "r²SCAN single point, 6 runs (3 atoms): from 4 s (1,440 k-points, light settings) to 40 s (3,600 k-points) on 4 vCPUs (Intel Xeon), summing to 1.7 min.", "r²SCAN single point (60 atoms, 180 k-points): 2.4 min on 16 vCPUs (Intel Xeon).", "r²SCAN relaxation, 3 runs (3 atoms): from 6 s (648 k-points, 4 steps) to 8 s (1,584 k-points, 5 steps) on 4 vCPUs (Intel Xeon), summing to 21 s.", "r²SCAN relaxation, 2 runs: 12 s (3 atoms, 9,196 k-points, 7 steps) and 2.8 min (60 atoms, 80 k-points, 5 steps) on 16 vCPUs (Intel Xeon).", "r²SCAN single point with band energies (3 atoms, 1,859 k-points, bands at 500 k-points): 7 s on 4 vCPUs (Intel Xeon).", "The learned potential PET-MAD, relaxations of the shaken end members, with the choice of their supercell (60 atoms): 29 s on 4 vCPUs (AMD EPYC).", "icet and the learned potential PET-MAD, search for a special quasirandom structure, and its relaxation to start DFT from (60 atoms): 33 s on 4 vCPUs (Intel Xeon).", "Together these used 1.7 vCPU-hours.", "Its runs, timed or not, include those on its pure end members."]}}